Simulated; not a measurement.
{"formula": "Li3LuSb2", "space_group": "P-3m1", "property": "orbital make-up of the electronic states", "method": {"name": "r²SCAN, with Löwdin's projections of the states", "program": "our DFT code", "known_error": "In our tests on 61 crystals, our DFT code and VASP agreed within 0.05 eV on a centre and 1 point on a share nine times in ten, but another choice of orbitals often changes a share by 10 to 60% of itself, and typically moves a centre by 0.1 eV, or by 0.3 for an early metal's d and 0.7 for a metal's p."}, "notes": ["Our DFT code projects the states on free atoms' orbitals, made orthogonal by Löwdin's method, and our own script averages over energy, so counts and shares are approximate.", "A shell's centre is the mean energy of the middle 80% of its filled states, over all its element's atoms, and its marks are the means around their 10% and 90% points. Its count includes its share of the bonds, so a formally empty shell has one too.", "Energies are from the valence-band top, and states are counted down to −12 eV, or −17 for Lu 5d, Sb 5s and Sb 5p. A shell may have gaps between its marks, so its centre is a mean and needn't be a level. Weight in a distant band can pull a mark far out, and the centre too.", "The shares of the highest filled and the lowest empty state are means over any states that are degenerate with them. Those within 0.3 eV can differ, since a flatter band nearby can outweigh that state.", "The rest of the states lies in shells that aren't named, such as most elements' outer s, or in no orbital, as between the atoms. Most metals' empty p shells aren't projected on, so their neighbours' counts and shares take in part of that weight.", "The d shell of Lu is wide enough to take in part of the neighbours' states, so its weight in the filled states can be too high.", "r²SCAN puts Lu's filled 4f levels too high, so their centre is too shallow.", "These states are calculated without spin–orbit coupling, which would split Lu 4f and Sb 5p, and could mix or swap the make-up of the band edges."], "caution": "The crystal's structure or ground state is in some doubt; see the notes after the results.", "values": {"filled_shells": {"Lu 5d": {"electrons_per_atom": 2.0, "centre_eV": null, "lower_mark_eV": null, "upper_mark_eV": -1.7}, "Lu 4f": {"electrons_per_atom": 14.0, "centre_eV": -6.16, "lower_mark_eV": -6.2, "upper_mark_eV": -6.1}, "Sb 5s": {"electrons_per_atom": 1.6, "centre_eV": -9.72, "lower_mark_eV": -10.3, "upper_mark_eV": -8.1}, "Sb 5p": {"electrons_per_atom": 4.4, "centre_eV": -2.84, "lower_mark_eV": -4.4, "upper_mark_eV": -1.5}}, "shares_within_0.3_eV_of_the_valence_band_top_percent": {"Sb 5p": 92, "Lu 5d": 4, "Sb 5s": 1, "the rest": 4}, "shares_within_0.3_eV_of_the_conduction_band_bottom_percent": {"Lu 5d": 74, "Sb 5p": 8, "Sb 5s": 1, "the rest": 17}, "shares_of_the_highest_filled_state_percent": {"Sb 5p": 96, "Sb 5s": 1, "the rest": 3}, "shares_of_the_lowest_empty_state_percent": {"Lu 5d": 81, "Sb 5p": 4, "the rest": 16}}, "structure": {"cell": {"a": 4.496, "c": 7.077}, "sites": [["Li", "1a", 0, 0, 0], ["Li", "2d", "1/3", "2/3", 0.1489], ["Lu", "1b", 0, 0, 0.5], ["Sb", "2d", "1/3", "2/3", 0.7437]], "relaxed_in": "r²SCAN", "starting_structure": "a calculated one, made by putting other elements into a structure from the Materials Project or the Crystallography Open Database and relaxing it with the learned potential PET-OMat"}, "ground_state": {"method": "r²SCAN", "program": "our DFT code", "energy_above_hull_meV_per_atom": 0, "magnetic_order": "none"}, "notes_on_the_results": {"notes": ["Part of Lu 5d lies far down, among the s bands, which pull its lower mark down to −9.0 eV, and can pull its centre too, which comes out at −3.34 eV, so neither is given as a value.", "The remaining notes are on the crystal's structure and ground state.", "In r²SCAN, a gap as narrow as this crystal's is often half the real one, or less."]}, "run_times": {"this_property": ["Our DFT code, r²SCAN single point with density of states (6 atoms, 405 k-points, 1,568-point k-mesh for the density of states): 11 s on 16 vCPUs (Intel Xeon)."]}}